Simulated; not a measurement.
{"title": "Selective deposition: a molecule's loss from a full layer of FC₆H₄NH₂ [4-fluoroaniline] on amorphous Al₂O₃ with 7.2 OH per nm², by heat", "notation": "A star marks what is bound to the surface. Where an atom or a bond is called the face's, it may be the layer's.", "scope": "Only a few sorts of loss were searched, and “the by-product” is whatever leaves the layer. The molecule's going back as it came isn't among them. A step that takes a proton of the face's was tried only for a molecule with one nearby. No other isomer of what leaves was searched.", "series": [{"series": "Selective deposition: a molecule's loss from a layer of FC₆H₄NH₂ [4-fluoroaniline] on each surface, by heat", "what_changes": "the surface"}, {"series": "Selective deposition: a molecule's loss from a layer of each inhibitor on amorphous Al₂O₃ with 7.2 OH per nm², by heat", "what_changes": "the inhibitor"}], "method": {"slab": "The slab was cut from a glass that the learned potential PET-MAD-S 1.6 quenched from the melt, and that r²SCAN+rVV10 relaxed to zero stress. Its lower part is held, and carries three split water molecules. That potential placed the water, and annealed the slab, and r²SCAN+rVV10 then chose among several forms. It carries a layer of C₆H₅NF from FC₆H₄NH₂, held by N–Al bonds, in place of some of the face's OH (FC₆H₄NH₂ + OH* → C₆H₅NF* + H₂O), with 4 in the cell, or 3.6 per nm². Learned potentials proposed that packing, and it's full by our own criterion. For each sort of loss up to three molecules were tried, from the half that the potential finds better held (or the nearest pairs, for a disulfide), and the easiest is given. A weaker one may go sooner, and the last ones later. For this record DFT relaxed all but the 52 held atoms of the slab's 155 (Al₃₆C₂₄H₃₀N₄O₅₇F₄), in a periodic cell of 10.36 by 10.70 Å at 90° (1.11 nm²) that is 32.5 Å high.", "dft": "Plane-wave PAW DFT, with a cutoff of 570 eV (around which the plane waves fade out), the Γ point alone, Gaussian smearing of 0.01 eV and a dipole correction. Each gas is one molecule in a box, at the same cutoff. Structures were converged on r²SCAN+rVV10's own forces, to 0.03 eV/Å unless a doubt says otherwise, by our optimiser, in which a learned potential only chooses the next point. Each energy is then a single point with a search for lower electronic states, magnetic ones included. The values in HSE06-D3(BJ), optB88-vdW, rev-vdW-DF2 and ωB97M-V are such single points on r²SCAN+rVV10's structures, and not those methods' own minima or saddles.", "search_for_reactions": "The sorts of reaction were chosen by rule, from the molecule's groups and the face's sites. Each was searched with the potential PET-MAD (PET-MAD-S 1.6, learned from r²SCAN without spin), with D3(BJ) added, from many conformers at a few sites of each kind, by climbing from half-made bonds and by driving them. DFT followed the likeliest paths of the likeliest sorts, going by their tops and by how firmly their products are held. A product is its own path's, and a lower one may lie at another site. A saddle has a negative curvature in DFT, and was followed down on both sides. No barrier was searched for between the layer and a path's own start. A lower path, or another reaction altogether, may exist.", "warnings": "The optimiser's points go through the program's interface for dynamics, which can warn of a trajectory's energy whenever the search jumps to an unrelated structure. A real change of electronic state at a given structure shows against its single point, and is then listed as a doubt.", "states": "All of these are r²SCAN+rVV10's, unless a key names another method. An atom's number is its place in the cell, and a bonded neighbour is any atom within about 1.3 times the sum of the covalent radii, which at a saddle can be a mere contact. Energies count from the surface before the step, with any arriving gas far away. An imaginary wavenumber is from DFT's curvature along a direction that the optimiser's model gave, so its size is a lower limit. A slab's gap and edges are those of the whole thin slab at its k-points, surface states and underside included, so they aren't the material's own. Where a molecule has no bound empty level, its LUMO is a state of its box. The dipole is the whole cell's, and is positive where its positive end is on top. Lists of vibrations hold the other atoms still, and so can give a smaller imaginary one. Positions are those of the molecule and the atoms that hold it, with the vacuum along +z."}, "known_errors": ["This method's transition states missed our check against measurements: r²SCAN+rVV10 put 18 of 19, mostly of small molecules on silicon and metals, lower against the gas than experiments do, and was off by 0.38 eV on average (76% of their mean size, or 3.7 decades in a rate at 250 °C), and rev-vdW-DF2 by 0.30 eV (59%). A second check judged r²SCAN+rVV10's mean errors by pass marks that we fixed beforehand. Its measurements are mostly of small molecules, and its desorptions mostly of weakly bound ones, near 200 K. The 55 free-energy barriers to desorption from metals were 22% off, mostly too high, which passes, but is no better than guessing one value for all (rev-vdW-DF2 was 30% off, mostly too low, and misses). Without Au and Ag r²SCAN+rVV10's error is 32%, which would miss. The 31 on bare oxides and graphite were 18% off, which passes (rev-vdW-DF2 was 29% off, and misses). The 20 prefactors of desorption were 1.5 decades off, mostly too high, which only just passes, but is no better than guessing one value for all. The 16 free-energy barriers to a first reaction on metals were 26% off, mostly too low, which misses (rev-vdW-DF2 was 26% off, mostly too low, and misses). The 14 free-energy barriers to a layer's decomposition on metals were 51% off, mostly too high, which misses, and is no better than guessing one value for all (rev-vdW-DF2 was 50% off, and misses). The worst was four times too high, in a perfect layer that left its fragments no free site, and 3 more layers gave no value. The 10 chances that a precursor reacts at a collision were 4.2 decades off, too high in 8, which misses, and is no better than guessing one value for all (rev-vdW-DF2 was 4.0 decades off, too high in 8, and misses). About half of those references are our estimates from the dose that saturates a face, whereas the calculation is for its best site. The 12 chances that H₂ or CH₄ reacts at a collision with a metal were 1.6 decades off, too high in 12, which passes (rev-vdW-DF2 was 1.0 decades off, too high in 10, and passes). The 43 full layers' densities were 27% off, which misses. On metals the outcome was right for 42 of 43 molecules that react on heating, and 18 of 27 that leave whole, which misses. Another 5 of its slowest cases hadn't ended. No rate was checked for a precursor of Mo, Ru or Hf, on a native oxide, or for any precursor on a layer.", "Outside the rates, energies are electronic ones, extrapolated to no smearing, with no zero-point, thermal or entropy terms and no spin–orbit coupling. They hold for this slab and coverage, and the slab's size wasn't varied for this case.", "The layer is one small, perfect patch, and its neighbours' rearranging adds noise to every energy. A molecule beside a gap, a step or an earlier loss may go much sooner. One that has made further bonds to the face or to its neighbours, which this layer leaves out, may go much later.", "These are calculated steps on ideal slabs, and no forecast of whether or where a film grows, even where the methods agree. A rule that we built on such steps called 22 of 50 published cases of selective deposition rightly (44%), where always saying “no selectivity” gets 25.", "The Al₂O₃ slab isn't in its lowest form. The values here count from the slab as it was prepared, unless they say otherwise."], "doubts": ["This is one patch of 1.1 nm² of one glass, whose sites differ from each other and from other patches'.", "Some of these results are doubtful; see the notes after them."], "reactions": [{"sort": "leaving with a proton of the face's", "equation": "C₆H₅FN* + H* → FC₆H₄NH₂", "reacting_bonds": {"where_the_path's_search_began": "with the proton of an OH bonded to two Al, for the first molecule that was tried", "bonds_to_form": ["H100–N104"], "bonds_to_break": ["O69–H100"], "bonds_free_to_break_or_stay": ["N104–Al74"]}, "outcome": "One saddle was found on the path.", "values": [{"quantity": "energy of the highest saddle, from the surface before it", "eV": {"r²SCAN+rVV10": 0.81, "HSE06-D3(BJ)": 0.88, "optB88-vdW": 0.79, "rev-vdW-DF2": 0.78, "ωB97M-V": 0.84}, "agreement": "The slab's 5 methods with dispersion agree on the sign, and span 0.10 eV, or 12% of r²SCAN+rVV10's value."}, {"quantity": "reaction energy with all the products on the surface, from the surface before it", "eV": {"r²SCAN+rVV10": 0.17, "HSE06-D3(BJ)": 0.17, "optB88-vdW": 0.21, "rev-vdW-DF2": 0.23, "ωB97M-V": 0.08}, "agreement": "The slab's 5 methods with dispersion agree on the sign, and span 0.15 eV, or 88% of r²SCAN+rVV10's value."}, {"quantity": "reaction energy with the by-product in the gas, from the surface before it", "eV": {"r²SCAN+rVV10": 1.33, "HSE06-D3(BJ)": 1.41, "optB88-vdW": 1.5, "rev-vdW-DF2": 1.27, "ωB97M-V": 1.4}, "agreement": "The slab's 5 methods with dispersion agree on the sign, and span 0.23 eV, or 17% of r²SCAN+rVV10's value."}, {"quantity": "desorption energy of the by-product, which includes the surface's relaxation afterwards, with no barrier searched for", "eV": {"r²SCAN+rVV10": 1.15, "HSE06-D3(BJ)": 1.24, "optB88-vdW": 1.29, "rev-vdW-DF2": 1.03, "ωB97M-V": 1.32}, "agreement": "The slab's 5 methods with dispersion agree on the sign, and span 0.29 eV, or 25% of r²SCAN+rVV10's value."}], "states": [{"state": "the path's start", "is": "a minimum", "energy_eV": 0.0, "lengths_Å": {"H100–N104": 3.21, "O69–H100": 1.02, "N104–Al74": 1.85}}, {"state": "the saddle", "is": "a saddle", "energy_eV": 0.81, "lengths_Å": {"H100–N104": 1.4, "O69–H100": 1.24, "N104–Al74": 1.99}, "angles_deg": {"O69–H100–N104": 177, "Al74–N104–H100": 106}, "imaginary_wavenumber_per_cm": 1177, "bonded_neighbours_Å": {"O69": "H100 1.24, Al68 1.75, Al79 1.80", "Al74": "O88 1.77, O78 1.85, O76 1.85, O98 1.91, N104 1.99", "H100": "O69 1.24", "N104": "H112 1.02, C105 1.42, Al74 1.99"}, "bader_charges_e": {"O69": -1.58, "Al74": 2.58, "H100": 0.57, "N104": -1.36}, "gap_eV": {"r²SCAN+rVV10": 2.81, "HSE06-D3(BJ)": 3.51}, "dipole_e_Å": -0.48}, {"state": "the path's end", "is": "a minimum", "energy_eV": 0.17, "lengths_Å": {"H100–N104": 1.02, "O69–H100": 2.71, "N104–Al74": 2.23}, "bonded_neighbours_Å": {"O69": "Al68 1.69, Al79 1.70", "Al74": "O88 1.76, O76 1.84, O98 1.87, O78 1.88, O67 2.10, N104 2.23", "H100": "N104 1.02", "N104": "H112 1.02, H100 1.02, C105 1.42, Al74 2.23"}, "bader_charges_e": {"O69": -1.68, "Al74": 2.59, "H100": 0.43, "N104": -1.23}, "gap_eV": {"r²SCAN+rVV10": 2.89, "HSE06-D3(BJ)": 3.57}, "dipole_e_Å": -0.42, "other_bonds_since_the_reactants": "O67–Al74 formed"}, {"state": "the surface after the step", "is": "a minimum", "bonded_neighbours_Å": {"O69": "Al68 1.68, Al79 1.70", "Al74": "O88 1.75, O76 1.84, O98 1.86, O78 1.86, O67 1.88"}, "bader_charges_e": {"O69": -1.68, "Al74": 2.58}, "gap_eV": {"r²SCAN+rVV10": 3.19, "HSE06-D3(BJ)": 3.88}, "band_edges_from_the_vacuum_eV": {"r²SCAN+rVV10": {"highest_filled": -5.58, "lowest_empty": -2.39}, "HSE06-D3(BJ)": {"highest_filled": -6.06, "lowest_empty": -2.18}}, "dipole_e_Å": -0.42, "other_bonds_since_the_reactants": "O67–Al74 formed"}, {"state": "the leaving gas", "is": "a molecule of C₆H₆NF", "lengths_Å": {"H100–N104": 1.01}, "bonded_neighbours_Å": {"H100": "N104 1.01", "N104": "H100 1.01, H112 1.01, C105 1.39"}, "bader_charges_e": {"H100": 0.39, "N104": -1.14}, "homo_lumo_gap_eV": {"r²SCAN+rVV10": 3.95, "HSE06-D3(BJ)": 4.75}}], "vibrations_at_its_top": {"method": "r²SCAN+rVV10, harmonic, with imaginary wavenumbers written as negative", "moving_atoms": "C6H6FN", "zero_point_energy_less_the_reactants_eV": -0.09, "wavenumbers_per_cm": [3424, 3196, 3171, 3168, 3155, 1637, 1630, 1585, 1531, 1460, 1385, 1340, 1325, 1257, 1241, 1211, 1172, 1113, 1028, 967, 944, 909, 863, 853, 823, 777, 733, 658, 569, 513, 489, 470, 435, 396, 338, 188, 162, 117, 109, 71, 58, -1149]}, "positions_Å": {"the saddle": "Al68 3.46 2.62 13.91; O69 2.63 3.67 15.03; Al74 -0.93 2.61 15.51; O76 -0.74 0.85 14.97; O78 0.11 2.93 14.02; Al79 2.38 5.41 14.63; O88 -1.58 4.24 15.32; O98 -2.47 1.80 16.29; H100 1.71 3.27 15.76; N104 0.70 2.86 16.63; C105 1.13 1.84 17.53; C106 1.16 2.07 18.91; C107 1.58 1.09 19.80; C108 1.98 -0.13 19.29; F109 2.38 -1.10 20.15; C110 1.99 -0.39 17.93; C111 1.56 0.60 17.05; H112 0.46 3.68 17.20; H113 0.86 3.04 19.30; H114 1.61 1.27 20.87; H115 2.28 -1.37 17.57; H116 1.52 0.37 15.99", "the surface after the step": "O67 -2.74 2.82 13.41; Al68 3.49 2.64 13.79; O69 2.97 3.84 14.85; Al74 -1.63 2.58 14.91; O76 -0.99 0.85 14.89; O78 0.02 2.92 14.13; Al79 2.43 5.43 14.63; O88 -1.62 4.27 15.32; O98 -2.86 1.80 16.07"}}, {"sort": "desorption of a molecule that has taken a proton back", "equation": "FC₆H₄NH₂* → FC₆H₄NH₂", "reacting_bonds": {"where_the_path's_search_began": "from its site, for the second molecule that was tried", "bonds_to_break": ["N117–Al79"]}, "outcome": "No saddle was found. The atoms were dragged into the product's bonding, and fell out of it when they were let go. So as far as it was followed, the step needs only the rise to the products apart. The rest of the way to the gas wasn't calculated.", "values": [{"quantity": "reaction energy with the by-product in the gas, from the surface before it", "eV": {"r²SCAN+rVV10": 1.44, "HSE06-D3(BJ)": 1.52, "optB88-vdW": 1.52, "rev-vdW-DF2": 1.23, "ωB97M-V": 1.55}, "agreement": "The slab's 5 methods with dispersion agree on the sign, and span 0.32 eV, or 22% of r²SCAN+rVV10's value."}], "states": [{"state": "the surface after the step", "is": "a minimum", "bonded_neighbours_Å": {"Al79": "O61 1.72, O46 1.77, O69 1.80, O75 1.82"}, "bader_charges_e": {"Al79": 2.58}, "gap_eV": {"r²SCAN+rVV10": 2.05, "HSE06-D3(BJ)": 2.69}, "band_edges_from_the_vacuum_eV": {"r²SCAN+rVV10": {"highest_filled": -5.16, "lowest_empty": -3.11}, "HSE06-D3(BJ)": {"highest_filled": -5.61, "lowest_empty": -2.91}}, "dipole_e_Å": -0.85}]}], "rates": {"about": "Rates are by transition-state theory, from each named method's energies on r²SCAN+rVV10's structures, with a value for each temperature. The spread is the range of the methods' logarithms. rev-vdW-DF2 and optB88-vdW are close kin, so their agreement shows little. Gases are ideal, with their translation, rigid rotation, symmetry number and spin. Calculated vibrations are r²SCAN+rVV10's harmonic ones, of the whole molecule and of the surface's light atoms that it engages. A small imaginary one counts as real, and any under 50 cm⁻¹ is raised to that. Estimated vibrations come from a rule of ours, which turns a gas's rigid motions into soft vibrations and is fitted to calculated ones, so their prefactors are only typical ones. On 919 calculated states, most of them outside that fit, it misses the free energy's thermal part by 12% on average (about 13-fold in a rate at 280 °C), and by far more with bulky ligands, so it's shifted to match a like calculated state where there is one. Every site is taken to cover 0.2 nm², to match the calculated one, to ignore its neighbours and to trap each molecule that strikes it while it's empty. Desorption follows from that by detailed balance. “At once” marks a constant over kT/h, about 10¹³ s⁻¹, where this theory fails and no spread is given. A reaction's rate is how fast an unreacted site is converted for good, if that were its only reaction. A layer's group that leaves as a molecule counts as lost only once it's in the gas. Tunnelling, other conformers and a weakly bound molecule's free gliding are left out, so the spread isn't the whole error. These are single steps on an ideal face, and not rates of growth.", "celsius": [150, 250, 350, 450], "reactions": [{"equation": "C₆H₅FN* + H* → FC₆H₄NH₂", "vibrations": "calculated", "over_its_transition_state": {"log10_prefactor_per_second_at_250_C": 12.8, "arrhenius_activation_energy_eV_at_250_C": {"r²SCAN+rVV10": 0.73, "rev-vdW-DF2": 0.7, "optB88-vdW": 0.72, "HSE06-D3(BJ)": 0.8, "ωB97M-V": 0.77}, "log10_rate_constant_per_second": {"r²SCAN+rVV10": [4.1, 5.8, 6.9, 7.7], "rev-vdW-DF2": [4.4, 6.0, 7.1, 7.9], "optB88-vdW": [4.3, 5.9, 7.0, 7.8], "HSE06-D3(BJ)": [3.3, 5.1, 6.3, 7.2], "ωB97M-V": [3.6, 5.4, 6.6, 7.4], "spread": [1.1, 0.9, 0.8, 0.7]}}, "log10_reverse_rate_constant_per_second": {"r²SCAN+rVV10": [6.5, 7.6, 8.4, 8.9], "rev-vdW-DF2": [7.5, 8.5, 9.1, 9.6], "optB88-vdW": [7.1, 8.1, 8.8, 9.3], "HSE06-D3(BJ)": [5.7, 6.9, 7.8, 8.5], "ωB97M-V": [4.9, 6.3, 7.3, 8.0], "spread": [2.6, 2.2, 1.8, 1.6]}, "desorption_of_its_by_product": {"log10_prefactor_per_second_at_250_C": 18.4, "arrhenius_activation_energy_eV_at_250_C": {"r²SCAN+rVV10": 1.03, "rev-vdW-DF2": 0.91, "optB88-vdW": 1.17, "HSE06-D3(BJ)": 1.11, "ωB97M-V": 1.2}, "log10_rate_constant_per_second": {"r²SCAN+rVV10": [6.2, 8.5, 10.1, 11.2], "rev-vdW-DF2": [7.6, 9.7, 11.1, 12.1], "optB88-vdW": [4.5, 7.1, 8.9, 10.2], "HSE06-D3(BJ)": [5.2, 7.7, 9.4, 10.6], "ωB97M-V": [4.2, 6.9, 8.7, 10.1], "spread": [3.4, 2.8, 2.4, 2.0]}}, "log10_rate_per_site_per_second_if_it_were_the_only_reaction": {"r²SCAN+rVV10": [3.6, 5.7, 6.9, 7.7], "rev-vdW-DF2": [4.2, 6.0, 7.1, 7.9], "optB88-vdW": [1.7, 4.9, 6.8, 7.8], "HSE06-D3(BJ)": [2.6, 5.0, 6.3, 7.2], "ωB97M-V": [2.8, 5.3, 6.6, 7.4], "spread": [2.5, 1.1, 0.8, 0.7]}}, {"equation": "FC₆H₄NH₂* → FC₆H₄NH₂", "note": "Its energy rises all the way to its products, with no transition state.", "vibrations": "estimated", "log10_rate_per_site_per_second_if_it_were_the_only_reaction": {"r²SCAN+rVV10": [2.4, 5.6, 7.7, 9.2], "rev-vdW-DF2": [4.9, 7.6, 9.4, 10.7], "optB88-vdW": [1.4, 4.8, 7.0, 8.6], "HSE06-D3(BJ)": [1.5, 4.9, 7.1, 8.7], "ωB97M-V": [1.1, 4.5, 6.8, 8.4], "spread": [3.8, 3.1, 2.6, 2.3]}}]}, "notes_on_the_results": {"doubts": ["The layer is crowded, in that its weakest molecule gains 0.3 eV less than a lone one in r²SCAN+rVV10. Any one molecule's loss can relieve that, so a fast loss may only thin the layer."]}, "run_times": ["r²SCAN+rVV10 relaxation, with the learned potential PET-MAD choosing the steps, 3 runs (141 to 155 atoms): 49 to 176 s each on 16 vCPUs (AMD EPYC).", "r²SCAN+rVV10 single point, with a search for lower electronic states, 10 runs (141 to 155 atoms): 98 to 341 s each on 16 vCPUs (AMD EPYC, Intel Xeon).", "search for the step's paths with the learned potential PET-MAD and D3(BJ), 2 runs (155 atoms): 1,460 to 1,708 s each on 32 vCPUs (Intel Xeon).", "r²SCAN+rVV10 search for saddles and their ends in the DFT code, with the learned potential PET-MAD choosing the steps, 2 runs (155 atoms): 619 to 737 s each on 16 vCPUs (AMD EPYC).", "r²SCAN+rVV10 relaxation of a molecule in the DFT code, with the learned potential PET-MAD choosing the steps, 2 runs (14 atoms): 35 to 43 s each on 8 vCPUs (Intel Xeon).", "r²SCAN+rVV10 single point of a molecule in the DFT code, with a search for lower electronic states, 2 runs (14 atoms): 72 s each on 8 vCPUs (Intel Xeon).", "rev-vdW-DF2 single point of a molecule in the DFT code, with a search for lower electronic states, 2 runs (14 atoms): 26 to 32 s each on 8 vCPUs (Intel Xeon).", "optB88-vdW single point of a molecule in the DFT code, with a search for lower electronic states, 2 runs (14 atoms): 31 to 33 s each on 8 vCPUs (Intel Xeon).", "HSE06-D3(BJ) single point of a molecule in the DFT code, with a search for lower electronic states, 2 runs (14 atoms): 44 to 52 s each on 8 vCPUs (Intel Xeon).", "ωB97M-V single point of a molecule in the DFT code, with a search for lower electronic states, 2 runs (14 atoms): 146 to 173 s each on 8 vCPUs (Intel Xeon).", "rev-vdW-DF2 single point, with a search for lower electronic states, 2 runs (141 to 155 atoms): 46 to 50 s each on 16 vCPUs (AMD EPYC, Intel Xeon).", "optB88-vdW single point, with a search for lower electronic states, 2 runs (141 to 155 atoms): 42 to 65 s each on 16 vCPUs (AMD EPYC, Intel Xeon).", "HSE06-D3(BJ) single point, with a search for lower electronic states, 2 runs (141 to 155 atoms): 171 to 484 s each on 16 vCPUs (AMD EPYC).", "ωB97M-V single point, with a search for lower electronic states, 2 runs (141 to 155 atoms): 629 to 810 s each on 16 vCPUs (Intel Xeon).", "rev-vdW-DF2 single points on 3 structures in the DFT code, with a search for lower electronic states (155 atoms): 174 s on 16 vCPUs (Intel Xeon).", "optB88-vdW single points on 3 structures in the DFT code, with a search for lower electronic states (155 atoms): 214 s on 16 vCPUs (AMD EPYC).", "HSE06-D3(BJ) single points on 3 structures in the DFT code, with a search for lower electronic states (155 atoms): 667 s on 16 vCPUs (Intel Xeon).", "ωB97M-V single points on 3 structures in the DFT code, with a search for lower electronic states (155 atoms): 2,158 s on 16 vCPUs (Intel Xeon).", "r²SCAN+rVV10 force constants by finite differences in the DFT code, 9 runs (141 to 155 atoms): 91 to 1,590 s each on 16 vCPUs (AMD EPYC, Intel Xeon).", "r²SCAN+rVV10 force constants by finite differences in the DFT code (14 atoms): 1,814 s on 8 vCPUs (Intel Xeon)."]}